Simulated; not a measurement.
{"formula": "ScAlF6", "space_group": "Fm-3m", "property": "orbital make-up of the electronic states", "method": {"name": "r²SCAN, with Löwdin's projections of the states", "program": "our DFT code", "known_error": "In our tests on 61 crystals, our DFT code and VASP agreed within 0.05 eV on a centre and 1 point on a share nine times in ten, but another choice of orbitals often changes a share by 10 to 60% of itself, and typically moves a centre by 0.1 eV, or by 0.3 for an early metal's d and 0.7 for a metal's p."}, "notes": ["Our DFT code projects the states on free atoms' orbitals, made orthogonal by Löwdin's method, and our own script averages over energy, so counts and shares are approximate.", "A shell's centre is the mean energy of the middle 80% of its filled states, over all its element's atoms, and its marks are the means around their 10% and 90% points. Its count includes its share of the bonds, so a formally empty shell has one too.", "What a shell has below the lowest energy that is counted, as in the 2s bands of N, O and F, is left out, so its count can be short.", "Energies are from the valence-band top, and states are counted down to −12 eV. A shell may have gaps between its marks, so its centre is a mean and needn't be a level. Weight in a distant band can pull a mark far out, and the centre too.", "The shares of the highest filled and the lowest empty state are means over any states that are degenerate with them. Those within 0.3 eV can differ, since a flatter band nearby can outweigh that state.", "The rest of the states lies in shells that aren't named, such as most elements' outer s, or in no orbital, as between the atoms. Most metals' empty p shells aren't projected on, so their neighbours' counts and shares take in part of that weight.", "The d shell of Sc is wide enough to take in part of the neighbours' states, so its weight in the filled states can be too high.", "The remaining notes are on the crystal's structure and ground state.", "The gap of a halide in r²SCAN is typically 25 to 35% too narrow, by our tests."], "structure": {"cell": {"a": 7.626}, "sites": [["Sc", "4a", 0, 0, 0], ["Al", "4b", 0.5, 0.5, 0.5], ["F", "24e", 0.2636, 0, 0]], "relaxed_in": "r²SCAN", "starting_structure": "a calculated one, made by putting other elements into a structure from the Materials Project or the Crystallography Open Database and relaxing it with the learned potential PET-OMat"}, "values": {"filled_shells": {"Sc 3d": {"electrons_per_atom": 1.0, "centre_eV": -2.42, "lower_mark_eV": -4.0, "upper_mark_eV": -1.0}, "Al 3p": {"electrons_per_atom": 0.5, "centre_eV": -3.16, "lower_mark_eV": -3.7, "upper_mark_eV": -1.4}, "F 2p": {"electrons_per_atom": 5.6, "centre_eV": -1.69, "lower_mark_eV": -3.7, "upper_mark_eV": -0.4}}, "shares_within_0.3_eV_of_the_valence_band_top_percent": {"F 2p": 100}, "shares_within_0.3_eV_of_the_conduction_band_bottom_percent": {"Sc 3d": 89, "F 2p": 8, "Al 3p": 1, "the rest": 2}, "shares_of_the_highest_filled_state_percent": {"F 2p": 100}, "shares_of_the_lowest_empty_state_percent": {"Sc 3d": 89, "F 2p": 7, "the rest": 4}}, "ground_state": {"method": "r²SCAN", "program": "our DFT code", "energy_above_hull_meV_per_atom": 0, "magnetic_order": "none"}, "run_times": {"this_property": ["Our DFT code, r²SCAN single point with density of states (8 atoms, 6×6×6 k-mesh, 13×13×13 k-mesh for the density of states): 9 s on 4 vCPUs (AMD EPYC)."]}}